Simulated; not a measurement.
{"formula": "BaFe(BO3)2", "space_group": "P-1", "property": "magnetocrystalline anisotropy and orbital moments", "method": {"name": "r²SCAN with spin–orbit coupling, in the projected form, by second variation", "program": "dft", "known_error": "Our tests hardly cover such a crystal, and so don't give its error. r²SCAN has no unique form for spins that can tilt. On 60 random magnets with small cells, in the DFT code but with older PAW data and coarser k-meshes, the spin–orbit part in its multicollinear form, which we trust less, differed from the projected form's by a median of 21%, and had the other sign for 6. In the projected form, second variation came within 10% of self-consistent runs for 56 of the 58 of those that had both."}, "notes": ["These values belong to the calculated collinear order, which may well not be the real one, and another order would have others.", "None of the insulators with first-row d³ or high-spin d⁵ ions that we set against measurement had a measured anisotropy over 0.3 meV per magnetic atom. Where the calculated one was larger, PBE and r²SCAN have differed by as much as a factor of two or three.", "An element's sites are numbered as they come in the structure.", "The remaining notes are on the crystal's structure and ground state.", "In our tests on oxides, the gap in r²SCAN with a U missed measured ones by 0.5 eV on average, and was about as often too wide as too narrow.", "r²SCAN+U can choose the wrong magnetic order, or give one to a crystal that really has none."], "caution": "Some of these results are doubtful; see the notes after them.", "structure": {"cell": {"a": 4.835, "b": 4.971, "c": 6.354, "alpha": 91.69, "beta": 111.01, "gamma": 118.51}, "sites": [["Ba", "1a", 0, 0, 0], ["Fe", "1g", 0, 0.5, 0.5], ["B", "2i", 0.4562, 0.2353, 0.6834], ["O", "2i", 0.227, 0.3185, 0.6993], ["O", "2i", 0.2356, 0.5265, 0.3121], ["O", "2i", 0.3978, 0.9462, 0.7082]], "relaxed_in": "r²SCAN+U (U = 2.5 eV on Fe)", "starting_structure": "a calculated one from the Alexandria database"}, "values": {"anisotropy_constant_MJ_per_m3": 1.06, "anisotropy_energy_meV_per_magnetic_atom": 0.81, "easy_axis": "[0.83 1 0.49]", "hard_axis": "[1 −0.43 0.39]", "direction_is_clear_of_the_known_error": null, "orbital_moments_μB": {"spins along [0.83 1 0.49]": {"Fe": 0.002, "O2": 0.003}, "spins along [−0.70 −0.52 1]": {"Fe": 0.016, "O2": 0.0}}}, "ground_state": {"method": "r²SCAN+U", "program": "dft", "energy_above_hull_meV_per_atom": 85, "magnetic_order": "antiferromagnetic", "kind_of_order_is_decided_in_this_method": false}, "notes_on_the_results": {"notes": ["In the calculated order, spins are parallel out to 4.84 Å, and opposed in all of the Fe–Fe pairs at 4.97 Å and in all at 5.01 Å. The real crystal's pattern can be another.", "These values may be far off, even in sign, since it is an insulator whose Fe has 4 of one spin's d orbitals, and none of the other's, over 80% full.", "Spin–orbit coupling is added to the collinear state by second variation. In r²SCAN the spin moments within atomic spheres are Fe ±3.28, O3 ±0.09 μB. This calculation leaves out the U, so its moments and gap differ from the ground state's. Without spin–orbit coupling, and on a rough k-mesh, the gap is about 0.6 eV.", "The easiest direction comes out as [0.83 1 0.49]. Spins along [−0.70 −0.52 1] cost 0.81 meV per magnetic atom more, and along [1 −0.43 0.39], the hardest, 0.84. The barrier between the first two is K = 1.06 MJ/m³.", "In meV per magnetic atom, the energy along [−0.70 −0.52 1] less that along [0.83 1 0.49] is made of +0.80 from spin–orbit coupling in second variation and +0.01 from the dipolar fields between the atoms (without a sample's shape). Half the change in each element's spin–orbit energy is Ba +0.00, Fe +0.86, B +0.00, O −0.05. That splits what two elements cause together equally between them, and would add up to the first part if second order were exact.", "Orbital moments are means over a site's atoms, projected on orthogonalised (Löwdin) atomic orbitals, in second variation, and positive where parallel to the atom's spin.", "The dipolar part is summed over the spin density of the run without spin–orbit coupling. It leaves out each atom's field on itself, taking an atom to be all the points that lie nearest to it. With touching spheres as the atoms, it would be +0.02 meV per magnetic atom, in place of +0.01.", "In its projected form, r²SCAN sees the spin density only along the direction that is being tested, so a tilt of the spins away from that direction has no exchange field.", "The finest k-mesh has 576 points, with a smearing of 0.05 eV. The directions are compared by their free energies at that smearing. The PAW data and the cutoff, of 594 eV, are the defaults of the DFT code.", "The anisotropy is for 0 K, and includes the dipolar energy. We haven't tested the orbital moments against measurements. The anisotropy belongs to the distorted crystal, and can be quite different in space group R-3, with which the relaxation began.", "The remaining notes are on the crystal's structure and ground state.", "The crystal's relaxation began in space group R-3 with 10 atoms in the primitive cell, and didn't keep that symmetry.", "The magnetic order is undecided, since the states that were compared may fill their orbitals differently.", "Against the structure on which the magnetic orders were first compared, the lowest one's relaxation strains the crystal by up to 3.3% and shifts atoms by up to 0.12 Å."]}, "run_times": {"this_property": ["r²SCAN single point (20 atoms, 72 k-points, spin-polarised): 1.8 min on 4 vCPUs (Intel Xeon).", "NumPy and SciPy, dipolar sum over the spin density: 35 s on 4 vCPUs (Intel Xeon).", "r²SCAN single point with force-theorem magnetic anisotropy, continued from the converged state (20 atoms, 72 k-points, 576-point k-mesh for the non-self-consistent bands, spin-polarised): 21 min on 4 vCPUs (Intel Xeon).", "Together these used 92 vCPU-minutes."]}}